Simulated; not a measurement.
{"formula": "MnTaS4", "space_group": "P2/m", "property": "electric field gradients and quadrupole couplings", "method": {"name": "r²SCAN+rVV10", "program": "dft", "known_error": "In our tests on 74 crystals, none a known magnet or with a U, 83 quadrupole couplings lay typically 10% from the measured ones, but small ones can be far off, and in four salts with nearly degenerate d orbitals Fe's Mössbauer splittings were mostly 1.6 to 3 times too large."}, "notes": ["The gradients are for atoms at rest. Vzz is the tensor's principal value of largest size. A coupling is the size of eQVzz/h, for the isotope's tabulated quadrupole moment Q (Stone, IAEA, INDC(NDS)-0833, 2021). A site's number counts its element's sites in the structure's order.", "Spin–orbit coupling is left out, which can move the gradients at and beside Ta. In our tests it moved some heavy elements' by next to nothing, and Bi's in Bi₂Se₃ by over half.", "The gradients are those of the magnetic state, whose order, uneven filling of the orbitals or slight distortion can give a site a gradient or an asymmetry that the structure's symmetry forbids. Where it makes a site's atoms differ, the largest is given. An NQR line leaves out the hyperfine field of that order, which would split it.", "The remaining notes are on the crystal's structure and ground state.", "Without a U, r²SCAN+rVV10 can turn an insulating sulfide or selenide with moments into a metal, as r²SCAN did GaV₄S₈ in our tests, though most such metals had no gap in HSE06 either.", "r²SCAN+rVV10 can give a metal moments that are too large, or that the real one lacks, and can choose the wrong order."], "caution": "Some of these results are doubtful; see the notes after them.", "values": {"sites": {"Mn": {"Vzz_1e21_V_per_m2": 2.4, "asymmetry": 0.11, "Vzz_axis": "towards a neighbouring S", "isotope": "55Mn", "quadrupole_coupling_size_MHz": 19.1, "highest_NQR_line_MHz": 5.72}, "Ta": {"Vzz_1e21_V_per_m2": 14.6, "asymmetry": 0.88, "isotope": "181Ta", "quadrupole_coupling_size_MHz": 1118, "highest_NQR_line_MHz": 219}, "S1": {"Vzz_1e21_V_per_m2": 4.59, "asymmetry": 0.41, "isotope": "33S", "quadrupole_coupling_size_MHz": 7.71, "highest_NQR_line_MHz": 3.96}, "S2": {"Vzz_1e21_V_per_m2": -6.54, "asymmetry": 0.29, "isotope": "33S", "quadrupole_coupling_size_MHz": 11.0, "highest_NQR_line_MHz": 5.56}}}, "structure": {"cell": {"a": 5.931, "b": 3.449, "c": 6.177, "beta": 108.23}, "sites": [["Mn", "1a", 0, 0, 0], ["Ta", "1e", 0.5, 0.5, 0], ["S", "2m", 0.2462, 0, 0.7577], ["S", "2n", 0.2453, 0.5, 0.237]], "relaxed_in": "r²SCAN+rVV10", "starting_structure": "a calculated one from the Alexandria database"}, "ground_state": {"method": "r²SCAN+rVV10", "program": "dft", "energy_above_hull_meV_per_atom": 31, "magnetic_order": "ferromagnetic"}, "notes_on_the_results": {"notes": ["By Löwdin's projections, Mn's d orbitals hold 5.38 electrons, and dxy + dx²−y² − (dxz + dyz)/2 − dz² is +0.07, with z along the axis of Vzz. These counts move charge from anions to cations, so they compare only between sites with like neighbours, and to about 0.03 electron. A positive imbalance makes Vzz more positive, but uneven p orbitals, which aren't counted, often outweigh it.", "At Ta, S1 and S2, a coarser mesh of k-points may change the gradient by up to a quarter, or by 0.04 × 10²¹ V/m² where it is small.", "Where the asymmetry is near 1, Vzz's sign and axis say little."]}, "run_times": {"this_property": ["r²SCAN+rVV10 single point with electric field gradients, 2 runs (6 atoms, spin-polarised): 43 s (1,584 k-points) and 79 s (3,192 k-points) on 16 vCPUs (AMD EPYC).", "r²SCAN+rVV10 single point (6 atoms, 768 k-points, spin-polarised): 28 s on 16 vCPUs (AMD EPYC).", "Together these used 40 vCPU-minutes."]}}